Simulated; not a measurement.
{"formula": "CoIr3", "space_group": "Pmm2", "property": "magnetic moments under pressure", "method": {"name": "r²SCAN, from cells of slightly less and more volume with the shape and atoms relaxed, at 0 K", "program": "dft", "known_error": "In our tests of r²SCAN on three strongly magnetic metals, the net moment's fall with pressure was within 12% of the measured one in two of them, but three times too small in YFe₂, and in 29 crystals whose d ln m/d ln V was 1 or more, another meta-GGA found no magnetic order in half, and typically differed by a factor of two in the rest."}, "notes": ["The values leave out spin–orbit coupling.", "The remaining notes are on the crystal's structure and ground state.", "r²SCAN puts the magnetic metals Cr, Fe and Co too low in energy beside many of their compounds, so one that has been made can seem unstable, most of all where that element is among its competing phases.", "r²SCAN can give a metal moments that are too large, or that the real one lacks, and can choose the wrong order."], "caution": "The crystal's structure or ground state is in some doubt; see the notes after the results.", "values": {"log_moment_slope_with_log_volume": 0.77, "hydrostatic_bulk_modulus_GPa": 325}, "structure": {"cell": {"a": 2.701, "b": 4.31, "c": 4.673}, "sites": [["Co", "1a", 0, 0, 0], ["Ir", "1b", 0, 0.5, 0.3283], ["Ir", "1c", 0.5, 0, 0.499], ["Ir", "1d", 0.5, 0.5, 0.8353]], "relaxed_in": "r²SCAN", "starting_structure": "a calculated one from the Alexandria database"}, "ground_state": {"method": "r²SCAN", "program": "dft", "energy_above_hull_meV_per_atom": 32, "magnetic_order": "ferromagnetic"}, "notes_on_the_results": {"notes": ["With 2% less and more volume (steps of 0.02 in ln V), and the shape and atoms relaxed, in the same magnetic order, the pressure changes by +6.82 and −6.17 GPa, which is a bulk modulus of 325 GPa. Each 1% of volume changes a by 0.33%, b by 0.30% and c by 0.36%.", "The integral of the spin density's size, which is 0.84 μB per atom, changes by −1.58% when squeezed and by +1.49% when stretched, so d ln m/d ln V is 0.77. The net moment changes by −0.044 and +0.042 μB per formula unit.", "The remaining notes are on the crystal's structure and ground state.", "Another structure of this formula, one built by analogy with a form of NiIr₃, in space group I4/mmm, lies 30 meV per atom below the crystal."]}, "run_times": {"this_property": ["r²SCAN relaxation in a fixed cell, 6 runs (4 atoms, 3,740 k-points, spin-polarised): from 37 s (2 steps) to 94 s (4 steps) on 16 vCPUs (Intel Xeon), summing to 5.9 min."]}}